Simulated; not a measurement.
{"compound": "Co(C12H28NP2Se2)2", "formula": "C24H56CoN2P4Se4", "g_per_mol": 871.4, "ligands_with_charges_guessed_from_their_bond_lengths": {"C12H28NP2Se2": "CC(C)P(=[Se])(N=P([Se-])(C(C)C)C(C)C)C(C)C, bound by 2 Se"}, "crystal": "The start is a measured structure (at 15 K, Sottini et al., 2016, doi:10.1021/acs.inorgchem.6b00508; COD 4347712). As it's used here, it's in P-1 and is made of molecules, with 2 C24H56CoN2P4Se4 in a primitive cell.", "method": "Plane-wave PAW DFT in VASP 6.6.1, at 520 eV, without spin–orbit coupling. rev-vdW-DF2 relaxed the crystal, with its cell and in its starting symmetry unless a mode at Γ proved clearly unstable, and the free molecule. r²SCAN-D4, r²SCAN+rVV10 and, in all but the dearest crystals, PBE0-D4 are single points on those structures. The compound is taken to stay this crystal and to evaporate whole: melting, other crystal forms, the loss of a ligand and decomposition weren't calculated, so a value doesn't show that it can be sublimed. Each molecule is in a cube that keeps it over 9 Å from its images, with a dipole correction. The crystal's k-mesh is 2×2×1 for its energies, in a primitive cell of 9.2×12.9×16.3 Å, and repeats over at least 10.5 Å for its relaxation. PBE0's exact exchange is cut off at 7 Å in both phases. No larger or smaller molecule was tried in the vapour. Its vibrations weren't calculated, so it has no vapour pressure, and the crystal's stability is untested.", "known_errors": ["In a check against measurements, rev-vdW-DF2 met our marks for enthalpies and temperatures, but missed our mark for changes between like compounds. They're mostly halides, carbonyls, cyclopentadienyls and β-diketonates, with no amide or alkoxide. Some vibrations, single points and gases' shapes were redone after its first scores.", "On 69 measured crystals the enthalpy's mean error was 13% in rev-vdW-DF2, 13% in r²SCAN-D4, 19% in r²SCAN+rVV10 and 11% in PBE0-D4, with biases of +8%, +3%, +17% and +3%. Part of that is the measurements', as two of one compound differ by 13% on average, in the 39 that have several. In rev-vdW-DF2 the change between 92 like pairs was off by 14 kJ/mol (81% of its mean size), with the right sign in 40 of the 53 changes of 10 kJ/mol or more.", "On 29, the kelvins at which a measured pressure is reached were off by 8%, 12%, 8% and 12%, in that order of methods, and the pressures by a mean 1.0, 1.6, 1.0 and 1.7 powers of ten. For the 16 metal-organics, hypothetical packings included, log10 of the calculated pressure over the measured one averaged +1.2, +1.9, +0.1 and +2.4, and 9 M(acac)3's entropies of sublimation were 12 to 20% too high, which r²SCAN+rVV10's high enthalpies offset.", "Hypothetical packings were off by 24% in 25 enthalpies and 15% in 6 temperatures, in rev-vdW-DF2. The worst temperature, ZrBr4's, was off by -44%.", "A second DFT program, our DFT code, repeated 44 early crystals' static energies on the same structures. It differed by a mean 1.5% in r²SCAN+rVV10, but was always lower in rev-vdW-DF2: by 4 to 7% for compounds with carbon, and by up to 18% for halides.", "In small crystals, 680 eV (six tested) or finer grids (five) moved the static energies by 0.6% at most. Another 3 Å on the least vacuum and the mesh's least repeat (eleven) moved them by up to 0.3%, or 2% in SbI3. A larger cell for the vibrations moved six crystals' entropies by up to 1.6%, and their lowest optical modes by up to 7%, but in 39 whose first cell had forces of over 0.04 eV/Å it moved the entropy by up to 6%, and in 17 of those a low mode by 10 to 58%. ", "For a random 30 early molecules of over 35 atoms, a longer search of the gas's shapes, from another seed, gained at most 0.6 kJ/mol (0.3% of the static energy). "], "spin": {"net_unpaired_electrons": "3", "about": "The lowest that was found in r²SCAN, for the molecule in its starting shape. It's held in both phases, with the crystal's molecules parallel.", "others_in_kJ_per_mol_above_it": {"1": 77, "5": 384}}, "sublimation": [{"change": "Co(C12H28NP2Se2)2, crystal → Co(C12H28NP2Se2)2, gas", "static_energy_kJ_per_mol": {"rev-vdW-DF2": 213.5, "r²SCAN-D4": 185.9, "r²SCAN+rVV10": 213.5, "PBE0-D4": 182.9, "range": "30.6 kJ/mol, 15% of their mean size"}, "enthalpy_at_298_K_kJ_per_mol_guessed_as_2RT_less": {"rev-vdW-DF2": 208.5, "r²SCAN-D4": 180.9, "r²SCAN+rVV10": 208.5, "PBE0-D4": 178.0, "range": "30.5 kJ/mol, 16% of their mean size"}}], "parts_of_the_first_static_energy_kJ_per_mol": {"parting_the_rigid_molecules_in_rev-vdW-DF2": 226.8, "their_relaxing_in_the_gas_in_rev-vdW-DF2": -13.3, "the_D4_term_of_r²SCAN-D4": 130.8, "the_D4_term_of_PBE0-D4": 205.7}, "in_rev-vdW-DF2": {"mean_bonds_Å": {"measured": {"Co–Se": 2.432}, "relaxed_crystal": {"Co–Se": 2.394}, "gas": {"Co–Se": 2.392}}, "crystal": {"density_g_per_cm3": 1.641, "short_contacts_between_molecules_Å": {"C···C": 3.22, "C···H": 2.71, "H···H": 2.2}, "space_group": "P-1", "hall_symbol": "-P 1", "cell_Å_and_degrees": [9.24, 12.872, 16.258, 79.229, 78.616, 69.791], "fractional_sites": "Se 0.3533 0.7945 0.1448; Se 0.1405 0.6661 0.3541; Se 0.1241 0.9801 0.3202; Se 0.9062 0.8719 0.1838; Co 0.1308 0.8284 0.2520; P 0.5316 0.6448 0.1983; P 0.3155 0.5240 0.2933; P 0.8769 0.0895 0.3342; P 0.7935 0.0561 0.1751; N 0.4765 0.5404 0.2448; N 0.7825 0.1146 0.2561; C 0.6110 0.5500 0.0495; C 0.7593 0.6777 0.0609; C 0.5189 0.7420 0.3411; C 0.7707 0.5930 0.2962; C 0.4445 0.4387 0.4403; C 0.2314 0.3671 0.4228; C 0.1587 0.5666 0.1537; C 0.3250 0.3664 0.1935; C 0.9620 0.2806 0.2776; C 0.9361 0.2212 0.4358; C 0.6169 0.1125 0.4610; C 0.7667 0.9181 0.4232; C 0.8020 0.2465 0.0609; C 0.0615 0.1003 0.0840; C 0.4940 0.0490 0.2378; C 0.5789 0.0376 0.0813; C 0.6814 0.5921 0.1089; C 0.6313 0.6893 0.2664; C 0.3688 0.4065 0.3780; C 0.2184 0.4761 0.2257; C 0.8742 0.2268 0.3539; C 0.7772 0.0312 0.4324; C 0.8898 0.1214 0.0788; C 0.5909 0.0865 0.1576; H 0.5542 0.4890 0.0839; H 0.5238 0.6200 0.0178; H 0.7030 0.5094 0.0006; H 0.8158 0.7071 0.1013; H 0.8496 0.6403 0.0097; H 0.6731 0.7513 0.0316; H 0.4257 0.8170 0.3201; H 0.4628 0.6832 0.3809; H 0.5842 0.7660 0.3802; H 0.8560 0.5575 0.2429; H 0.8318 0.6237 0.3335; H 0.7325 0.5253 0.3363; H 0.5425 0.4677 0.4079; H 0.3589 0.5061 0.4742; H 0.4881 0.3666 0.4875; H 0.1872 0.3306 0.3809; H 0.2678 0.3027 0.4765; H 0.1340 0.4365 0.4486; H 0.0756 0.6428 0.1779; H 0.2547 0.5901 0.1118; H 0.0989 0.5359 0.1157; H 0.3551 0.2977 0.2453; H 0.2661 0.3409 0.1516; H 0.4344 0.3761 0.1569; H 0.9132 0.2893 0.2193; H 0.9530 0.3644 0.2891; H 0.0864 0.2305 0.2679; H 0.8733 0.1851 0.4923; H 0.9250 0.3059 0.4464; H 0.0605 0.1710 0.4314; H 0.6237 0.1919 0.4729; H 0.5380 0.1305 0.4136; H 0.5645 0.0746 0.5208; H 0.8821 0.8582 0.4052; H 0.7140 0.8832 0.4842; H 0.6938 0.9264 0.3747; H 0.6869 0.2623 0.0428; H 0.7862 0.2895 0.1163; H 0.8696 0.2840 0.0074; H 0.1253 0.0108 0.0977; H 0.1167 0.1328 0.0227; H 0.0740 0.1424 0.1340; H 0.4967 0.0878 0.2922; H 0.3719 0.0716 0.2275; H 0.5374 0.9576 0.2540; H 0.6414 0.0676 0.0218; H 0.4552 0.0617 0.0732; H 0.6237 0.9456 0.0913; H 0.7681 0.5197 0.1397; H 0.6746 0.7543 0.2250; H 0.4577 0.3397 0.3441; H 0.1173 0.4613 0.2692; H 0.7489 0.2767 0.3589; H 0.8541 0.0187 0.4802; H 0.8836 0.0789 0.0270; H 0.5482 0.1787 0.1451"}, "gas": {"Co(C12H28NP2Se2)2": {"search": "The learned potential OrbMol-v2 relaxed 88 shaken starts, with any groups turned, and no other isomer tried. DFT relaxed the shape that it has in the crystal's start, and the potential's lowest. The second ended lower, by 6.8 kJ/mol.", "ligand_atoms_at_bonding_distance": "Co has 4 Se", "dipole_D_in_r²SCAN": 0.17, "structure_Å": "Se -0.636 1.340 -1.873; Se 0.644 -2.220 -0.621; Se 1.894 1.052 1.029; Se -1.880 -0.157 1.461; Co 0.010 0.000 0.001; P 0.136 0.294 -3.667; P -0.132 -2.501 -2.675; P 1.484 0.988 3.203; P -1.482 1.244 3.130; N 0.040 -1.303 -3.724; N 0.007 1.343 3.709; C -2.302 0.472 -4.991; C -0.714 2.423 -5.310; C 2.790 0.383 -2.824; C 2.388 0.310 -5.326; C 0.210 -4.319 -4.765; C 2.279 -3.638 -3.483; C -2.090 -4.386 -1.929; C -2.768 -1.958 -1.910; C 2.508 2.165 5.518; C 2.291 3.640 3.477; C 1.226 -1.797 3.224; C 3.513 -0.885 3.769; C -2.033 3.889 3.854; C -1.293 3.471 1.465; C -2.089 -0.662 5.060; C -4.033 0.731 4.218; C -0.840 0.910 -5.111; C 1.882 0.827 -3.973; C 0.780 -3.939 -3.393; C -1.908 -3.020 -2.599; C 2.604 2.232 3.989; C 2.003 -0.655 3.884; C -2.085 2.930 2.658; C -2.539 0.710 4.549; H -2.384 -0.618 -4.867; H -2.786 0.958 -4.129; H -2.852 0.759 -5.901; H 0.324 2.740 -5.488; H -1.313 2.734 -6.181; H -1.090 2.964 -4.428; H 2.794 -0.713 -2.718; H 3.823 0.715 -3.018; H 2.466 0.811 -1.864; H 1.828 0.728 -6.175; H 3.447 0.587 -5.454; H 2.317 -0.788 -5.375; H -0.842 -4.636 -4.715; H 0.279 -3.465 -5.458; H 0.791 -5.153 -5.191; H 2.698 -3.364 -2.504; H 2.814 -4.527 -3.855; H 2.465 -2.811 -4.185; H -3.164 -4.626 -1.870; H -1.595 -5.202 -2.476; H -1.692 -4.364 -0.902; H -2.597 -0.948 -2.310; H -3.834 -2.209 -2.034; H -2.548 -1.929 -0.831; H 2.822 1.191 5.921; H 3.156 2.937 5.964; H 1.474 2.355 5.844; H 2.361 3.700 2.381; H 3.004 4.360 3.911; H 1.277 3.943 3.777; H 0.141 -1.622 3.213; H 1.553 -1.929 2.181; H 1.424 -2.737 3.765; H 4.103 -0.159 4.346; H 3.760 -1.892 4.144; H 3.830 -0.831 2.715; H -2.704 3.583 4.671; H -1.010 3.954 4.257; H -2.336 4.898 3.532; H -1.390 2.818 0.586; H -1.669 4.471 1.195; H -0.222 3.558 1.702; H -2.658 -0.926 5.966; H -2.271 -1.440 4.302; H -1.019 -0.664 5.312; H -4.390 1.734 3.940; H -4.613 0.403 5.096; H -4.258 0.045 3.387; H -0.386 0.380 -5.970; H 1.841 1.931 -3.985; H 0.625 -4.765 -2.676; H -2.198 -3.081 -3.666; H 3.621 1.951 3.660; H 1.710 -0.588 4.949; H -3.133 2.776 2.346; H -2.317 1.462 5.329"}}}, "run_times": ["r²SCAN single point on a molecule, to choose its spin, in VASP, 3 runs (91 atoms): 274 to 651 s each on 32 vCPUs (AMD EPYC).", "rev-vdW-DF2 relaxation of a crystal and its cell in VASP (182 atoms): 2,222 s on 16 vCPUs (AMD EPYC).", "single points on a crystal, up to r²SCAN+rVV10, in VASP (182 atoms): 2,783 s on 16 vCPUs (AMD EPYC).", "single points on a crystal, up to PBE0, in VASP (182 atoms): 52,868 s on 32 vCPUs (AMD EPYC).", "rev-vdW-DF2 single point on a molecule in its crystal's shape, in VASP (91 atoms): 997 s on 32 vCPUs (Intel Xeon).", "a search of a molecule's shapes, with the learned potential OrbMol-v2 (91 atoms): 553 s on 8 vCPUs (AMD EPYC).", "rev-vdW-DF2 relaxation of a molecule in VASP, 2 runs (91 atoms): 1,272 to 1,829 s each on 32 vCPUs (AMD EPYC, Intel Xeon).", "single points on a molecule, up to r²SCAN+rVV10, in VASP (91 atoms): 2,057 s on 32 vCPUs (Intel Xeon).", "single points on a molecule, up to PBE0, in VASP (91 atoms): 7,586 s on 32 vCPUs (Intel Xeon)."]}